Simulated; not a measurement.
{"formula": "TaWC", "space_group": "P3m1", "property": "plasma frequency and Fermi velocity", "method": {"name": "r²SCAN", "program": "The DFT code and BoltzTraP2 26.3.1", "known_error": "In our tests on 28 metals, its plasma frequencies missed the measured ones by 13% in the median and were mostly too high, most of all in the magnets Fe and FeSn, at 1.7 and 2.6 times the measured."}, "notes": ["BoltzTraP2 interpolated the bands from 572 irreducible k-points. The sums over the Fermi surface are at 300 K, without spin–orbit coupling. The plasma frequency is Drude's, unscreened. All electrons are taken to have one mean free path λ, which isn't calculated. Correlations that make electrons heavier are left out."], "values": {"plasma_frequency_eV": 5.84, "rms_fermi_velocity_1e5_m_per_s": 7.28, "resistivity_times_mean_free_path_1e-16_ohm_m2": 11.0, "lowest_plasma_frequency_eV": 5.62, "highest_plasma_frequency_eV": 6.27, "resistivity_times_mean_free_path_along_best_axis_1e-16_ohm_m2": 9.91, "resistivity_times_mean_free_path_along_worst_axis_1e-16_ohm_m2": 11.6}, "structure": {"cell": {"a": 3.088, "c": 4.757}, "sites": [["Ta", "1a", 0, 0, 0], ["W", "1b", "1/3", "2/3", 0.4947], ["C", "1c", "2/3", "1/3", 0.739]], "relaxed_in": "r²SCAN", "starting_structure": "a calculated one from the Alexandria database"}, "ground_state": {"method": "r²SCAN", "program": "dft", "energy_above_hull_meV_per_atom": 98, "magnetic_order": "none"}, "notes_on_the_results": {"notes": ["The plasma frequency is 5.62 eV in the ab plane and 6.27 along c, with a root mean square of 5.84. On their own k-mesh, these sums have 0.32 states per eV and atom at the Fermi level.", "The resistivity times λ is 11.6 × 10⁻¹⁶ Ω m² in the ab plane and 9.91 along c, with a harmonic mean of 11.0."]}, "run_times": {"this_property": ["r²SCAN single point with band energies, 3 runs (3 atoms, 1,352 k-points): from 10 s (bands at 238 k-points) to 14 s (bands at 572 k-points) on 4 vCPUs (AMD EPYC), summing to 36 s.", "BoltzTraP2, band interpolation and Boltzmann transport, 2 runs (3 atoms, 4 bands): 8 s (238 irreducible k-points) and 9 s (572 irreducible k-points) on 4 vCPUs (AMD EPYC).", "Together these used 3.5 vCPU-minutes."]}}